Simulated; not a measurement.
{"formula": "Li4UF8", "space_group": "Pnma", "property": "refractive index and optical absorption", "method": {"name": "r²SCAN+U by independent particles, moved to HSE06's gap, without excitons, local fields, phonons or spin–orbit coupling", "program": "dft", "known_error": "We have no test on magnets, and in our tests on 54 other crystals with direct gaps over 1.2 eV, it missed the refractive index measured below the gap by 3% on average."}, "notes": ["In a magnet one shift for all transitions is crude, and those within an ion's own shell, which colour many such crystals, are missing. With uranium, spin–orbit coupling could lower the edge by anything from almost nothing to about 1.2 eV, and no value from this spectrum is corrected for that. If p, d or f levels of uranium form a band edge, spin–orbit coupling mixes them, which can brighten a weak or forbidden transition, though not one that parity forbids, and can shrink the spread between polarisations. r²SCAN+U misplaces the f levels of uranium, so the transitions from or to them are unreliable.", "Spin–orbit coupling, which is left out, splits a partly filled f shell, and may change the gap and this spectrum markedly.", "The onsets share the error of HSE06's gap. We have no test on such magnets, and in our tests on four magnetic dioxides of actinides HSE06 missed the measured gap by 0.3 eV on average.", "The remaining notes are on the crystal's structure and ground state.", "The ground state's moments on uranium are the spins alone, without the orbital moments that spin–orbit coupling brings. The real moments on uranium, and their order, may be quite different, or they may vanish.", "In our tests on UO₂, CeO₂ and CeF₃, the gap in r²SCAN+U was about 1 to 3 eV too narrow (against the measured gaps in Chen and Kaltsoyannis, J. Phys. Chem. C 126, 11426, 2022; Lukens et al., Chemical Science, 2023; and Itoh et al., Journal of Luminescence, 2009).", "With spin–orbit coupling a gap in r²SCAN+U is usually too narrow, so it needn't be nearer the real one than the gap without.", "r²SCAN+U can choose the wrong magnetic order, or give one to a crystal that really has none."], "caution": "The crystal's structure or ground state is in some doubt; see the notes after the results.", "values": {"refractive_index_at_long_wavelengths": 1.5, "electronic_permittivity": 2.25, "refractive_index_at_589_nm": 1.51, "refractive_index_at_589_nm_by_polarisation": {"along a": 1.51, "along b": 1.52, "along c": 1.5}, "birefringence_at_long_wavelengths": 0.015, "birefringence_at_589_nm": 0.015, "abbe_number": 75, "onset_of_direct_absorption_at_1_per_μm_eV": 4.73, "onset_above_band_gap_eV": 1.2, "onset_of_direct_absorption_at_10_per_μm_eV": 7.23, "direct_absorption_at_589_nm_per_μm": 0, "efficiency_of_an_ideal_solar_cell_0.5_μm_thick_by_direct_absorption_percent": 0.2}, "structure": {"cell": {"a": 9.717, "b": 10.038, "c": 5.777}, "sites": [["Li", "8d", 0.1019, 0.0787, 0.1283], ["Li", "8d", 0.1275, 0.0527, 0.6226], ["U", "4c", 0.3638, 0.25, 0.8698], ["F", "4c", 0.1883, 0.25, 0.6268], ["F", "4c", 0.2001, 0.25, 0.1308], ["F", "8d", 0.0174, 0.6093, 0.1329], ["F", "8d", 0.0175, 0.6134, 0.6141], ["F", "8d", 0.2406, 0.5305, 0.3774]], "relaxed_in": "r²SCAN+U (U = 1 eV on uranium)", "starting_structure": "a calculated one from the Materials Project"}, "ground_state": {"method": "r²SCAN+U", "program": "dft", "energy_above_hull_meV_per_atom": 13, "magnetic_order": "ferromagnetic", "kind_of_order_is_decided_in_this_method": false}, "notes_on_the_results": {"notes": ["Every transition is moved up by 1.57 eV, which makes the least direct gap 3.55 eV, as in HSE06. The band gap in HSE06 is 3.52 eV, and without phonons nothing is absorbed between the two.", "The transition across r²SCAN+U's least direct gap, at Γ, is forbidden or nearly so: its Kane energy 2|p|²/m is under 0.01 eV. No transition at that point up to 3.0 eV higher has a mean Kane energy of 1 eV.", "Direct absorption that is under 1 per μm, but can still matter in a thick piece, begins at the least direct gap of 3.55 eV.", "Some polarisation reaches 1 per μm at 3.88 eV, and each has done so by 4.74 eV. But they don't all reach it at once until 7.13 eV. By axis, it is first reached at 4.71 eV along a, 3.88 eV along b and 4.73 eV along c.", "Up to 11 eV, the mean ε₂, smoothed by 0.1 eV, has peaks of 0.72 at 7.4 eV and 1.2 at 9.4 eV.", "The remaining notes are on the crystal's structure and ground state.", "The magnetic order is undecided, since the lowest states are too close to rank with confidence.", "The ground state's band edges weren't searched for again with spin–orbit coupling, so its gap with that may be too wide."]}, "run_times": {"this_property": ["HSE06 single point with band energies, 2 runs (52 atoms, 18 k-points, bands at 7 k-points, spin-polarised): 12 to 16 min each on 32 vCPUs (AMD EPYC).", "PBEsol+U single point, 2 runs (52 atoms, 8 k-points, spin-polarised): 31 to 78 s each on 4 vCPUs (AMD EPYC).", "PBEsol+U search for the lowest filling of the orbitals (52 atoms, 8 k-points, spin-polarised, light settings): 5.3 min on 4 vCPUs (AMD EPYC).", "r²SCAN+U single point with independent-particle optics, 2 runs (52 atoms, 72 k-points, spin-polarised): 2.5 min (1 k-point for the optics, 117 empty bands) and 27 min (180 empty bands, k·p interpolation between the k-points) on 16 vCPUs (AMD EPYC).", "Together these used 23 vCPU-hours."]}}